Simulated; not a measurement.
{"formula": "CaHgGe", "space_group": "P6_3mc", "property": "band gap", "method": {"name": "HSE06, without phonons or spin–orbit coupling, but for the values that name the coupling", "program": "dft", "known_error": "In our tests HSE06 closed several narrow gaps, of up to 0.3 eV, and an optical one of 0.75 eV. A zero can also be false where the real crystal has a lower symmetry."}, "caution": "The crystal's structure or ground state is in some doubt; see the notes after the results.", "values": {"band_gap_eV": 0.0, "band_gap_with_spin_orbit_eV": 0.0}, "structure": {"cell": {"a": 4.593, "c": 7.637}, "sites": [["Ca", "2a", 0, 0, 0], ["Hg", "2b", "1/3", "2/3", 0.2147], ["Ge", "2b", "1/3", "2/3", 0.8021]], "relaxed_in": "r²SCAN", "starting_structure": "a calculated one, made by putting other elements into a structure from the Materials Project or the Crystallography Open Database and relaxing it with the learned potential PET-OMat"}, "ground_state": {"method": "r²SCAN", "program": "dft", "energy_above_hull_meV_per_atom": 0, "band_gap_eV": 0.0, "band_gap_with_spin_orbit_eV": 0.0, "magnetic_order": "none"}, "notes_on_the_results": {"notes": ["The valence and conduction bands overlap, by at least 0.45 eV.", "When HSE06 is made self-consistent with spin–orbit coupling, any gap is still under 0.05 eV.", "The remaining notes are on the crystal's structure and ground state.", "Learned potentials relaxed some other structures of this formula and put them higher, and DFT didn't calculate them, so one may still be lower."]}, "run_times": {"this_property": ["HSE06 single point with band energies (6 atoms, 144 k-points, bands at 6 k-points): 46 s on 16 vCPUs (Intel Xeon).", "HSE06+SOC single point with band energies (6 atoms, 144 k-points, bands at 2 k-points): 9.4 min on 16 vCPUs (Intel Xeon).", "Together these used 2.7 vCPU-hours."]}}